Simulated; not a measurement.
{"material": "amorphous ZrSiO₄", "defect": "H in place of O", "method": "These results are calculated by density functional theory, in the hybrid HSE06 unless a key names another functional. The film is modelled by 6 periodic cells, with no surface, which were chosen from 8 for a low energy, a wide gap and few dangling bonds. First the learned potential PET-MAD-S 1.6 quenched them from the melt at about 70 K/ps, with springs to keep hot anions from pairing. r²SCAN then aged each by keeping whichever of over 100 local disturbances lowered it, and r²SCAN+rVV10 relaxed it to zero stress. Plain r²SCAN then relaxed its atoms once more. Each site is a random O atom of a cell. The film only relaxes about the defect, and isn't melted or annealed with it, so an impurity that was there during growth may be bonded otherwise. Our plane-wave PAW DFT code relaxed each charge at fixed volume and spin, first in r²SCAN (500 eV) from distorted starts and from the neighbouring charges' structures, and then in HSE06 (450 eV) from the best of those, at Γ. Spin–orbit coupling and zero-point motion are left out. Charged cells have Kumagai and Oba's correction, and vertical levels that of Gake et al., both in our own code, with the film's dielectric constants from perturbation theory in r²SCAN, at Γ in one to three of its cells.", "known_error": "In our tests, mostly on vacancies, H and main-group guests in oxides and nitrides, a site's thermodynamic level in HSE06 moved by 0.05 eV in VASP at the same structures (root mean square), by 0.2 in a cell four times as large, and by 0.2 with 60% more starts, which moved a mean of six sites by 0.1. Most hardly moved, and a few by 1 eV or more. Those starts moved HSE06's vertical levels by 0.4 eV, and formation energies in both HSE06 and r²SCAN by 0.2, apart from two sites in Si₃N₄. Where we compared them, HSE06's gaps of such cells lay from about 1.5 eV under measured ones (SiO₂ and AlN) to about 1 over (Nb₂O₅), so whether a level near an edge is in a real film's gap isn't settled.", "check_against_measurements": "In HSE06, eleven vertical levels in amorphous oxides were 0.9 eV from measured absorption, photoemission and detrapping energies (root mean square), which misses our bar of 0.6, though an absorption also has the attraction that these leave out. The error in a change was 1.2 eV, against 2.1 for predicting none. HSE06's thermodynamic levels in two silicate glasses failed against redox potentials in melts: under 80% of pairs were in order, and changes were worse than predicting none. A melt compensates each charge and these cells don't, and the errors follow the defect's charge, by about 1 eV for each unit.", "definitions": "A level is the Fermi level at which two relaxed charges are equal in energy, whatever barrier lies between them. A vertical level keeps the atoms of its first charge, and has no attraction between electron and hole. Each method's edges are its own highest filled and lowest empty levels of the same cell with nothing added. They can be tail states, and they and the film's own traps can lie on the miscoordinated atoms that a fast quench leaves. U is the level at which a charge gains an electron less that at which it loses one. It is given only at sites where every carrier is on or beside the defect, so its mean needn't be the difference of the mean levels. A carrier counts as spread if under about half of it lies in a sphere of 15 atoms' volume. So small a cell can't hold a shallow, hydrogen-like state. A state with no unpaired electron is spin-restricted. Each method has its own state of each charge, which is the lowest that it found, except that one with a spread carrier has to be 0.7 eV lower to count, and one with a carrier trapped elsewhere 0.5 eV. Charges that weren't tried can be lower, as the film itself can trap further carriers. A bond is any contact within 0.45 Å of the covalent radii's sum that no third atom bridges at over 80°. Formation energies have the Fermi level at the method's own valence edge, and exchange atoms with H₂ molecules and O₂ molecules. They leave out what the glass itself gained, where undoing the defect shows a gain.", "charges_tried": ["+1", "0", "−1"], "sites": 6, "levels": [{"charges": "+1/0", "above_valence_edge_in_hse06_ev": {"mean": 4.71, "standard_deviation": 0.16, "sites": 6}, "below_conduction_edge_in_hse06_ev": {"mean": 0.86, "standard_deviation": 0.16, "sites": 6}, "above_valence_edge_by_site_in_hse06_ev": [4.8, 4.88, 4.52, 4.53, 4.69, 4.83], "above_valence_edge_where_all_carriers_are_on_or_beside_the_defect_in_hse06_ev": {"mean": 4.74, "standard_deviation": 0.2, "sites": 3}, "above_valence_edge_in_r2scan_ev": {"mean": 3.87, "standard_deviation": 0.1, "sites": 6}, "notes_on_hse06": ["At 3 of the 6 sites a carrier lies mainly on the film's atoms beyond the defect's first neighbours at charge 0, in a trap that the film has anyway or that the defect made.", "At 2 of the 6 sites the spin changes on the atoms beside the H, and hardly on the H itself."]}, {"charges": "0/−1", "above_valence_edge_in_hse06_ev": {"mean": 4.54, "standard_deviation": 0.34, "sites": 6}, "below_conduction_edge_in_hse06_ev": {"mean": 1.03, "standard_deviation": 0.29, "sites": 6}, "above_valence_edge_by_site_in_hse06_ev": [4.59, 4.11, 4.56, 4.32, 5.14, 4.52], "above_valence_edge_where_all_carriers_are_on_or_beside_the_defect_in_hse06_ev": {"mean": 4.11, "sites": 1}, "above_valence_edge_in_r2scan_ev": {"mean": 3.82, "standard_deviation": 0.34, "sites": 6}, "notes_on_hse06": ["At 2 of the 6 sites a carrier lies mainly on the film's atoms beyond the defect's first neighbours at charge 0, in a trap that the film has anyway or that the defect made.", "At 2 of the 6 sites a carrier lies mainly on the film's atoms beyond the defect's first neighbours at charge −1, in a trap that the film has anyway or that the defect made.", "At 1 of the 6 sites a carrier lies mainly on the film's atoms beyond the defect's first neighbours at charge 0 and −1, in a trap that the film has anyway or that the defect made."]}, {"charges": "+1/−1", "above_valence_edge_in_hse06_ev": {"mean": 4.62, "standard_deviation": 0.18, "sites": 6}, "below_conduction_edge_in_hse06_ev": {"mean": 0.94, "standard_deviation": 0.12, "sites": 6}, "above_valence_edge_by_site_in_hse06_ev": [4.69, 4.49, 4.54, 4.42, 4.92, 4.67], "above_valence_edge_where_all_carriers_are_on_or_beside_the_defect_in_hse06_ev": {"mean": 4.54, "standard_deviation": 0.14, "sites": 3}, "above_valence_edge_in_r2scan_ev": {"mean": 3.84, "standard_deviation": 0.16, "sites": 6}, "notes_on_hse06": ["At 3 of the 6 sites a carrier lies mainly on the film's atoms beyond the defect's first neighbours at charge −1, in a trap that the film has anyway or that the defect made."]}], "vertical_levels": [{"from_charge": "0", "to_charge": "+1", "above_valence_edge_in_hse06_ev": {"mean": 3.36, "standard_deviation": 0.82, "sites": 3}, "below_conduction_edge_in_hse06_ev": {"mean": 2.23, "standard_deviation": 0.83, "sites": 3}, "above_valence_edge_by_site_in_hse06_ev": [null, 3.78, 2.42, null, null, 3.88], "notes_on_hse06": ["At 3 of the 6 sites there is no value, as a carrier lay away from the defect, the orbital nearest the gap wasn't the defect's, the changed state wasn't found on it, or a calculation failed. The mean leaves such sites out."]}, {"from_charge": "0", "to_charge": "−1", "above_valence_edge_in_hse06_ev": {"mean": 5.49, "sites": 1}, "below_conduction_edge_in_hse06_ev": {"mean": 0.12, "sites": 1}, "above_valence_edge_by_site_in_hse06_ev": [null, null, 5.49, null, null, null], "notes_on_hse06": ["At 5 of the 6 sites there is no value, as a carrier lay away from the defect, the orbital nearest the gap wasn't the defect's, the changed state wasn't found on it, or a calculation failed. The mean leaves such sites out."]}, {"from_charge": "−1", "to_charge": "0", "above_valence_edge_in_hse06_ev": {"mean": 1.96, "standard_deviation": 0.45, "sites": 3}, "below_conduction_edge_in_hse06_ev": {"mean": 3.53, "standard_deviation": 0.35, "sites": 3}, "above_valence_edge_by_site_in_hse06_ev": [2.14, 2.3, null, 1.45, null, null], "notes_on_hse06": ["At 3 of the 6 sites there is no value, as a carrier lay away from the defect, the orbital nearest the gap wasn't the defect's, the changed state wasn't found on it, or a calculation failed. The mean leaves such sites out."]}], "u_by_charge_in_hse06_ev": {"0": {"mean": -0.77, "sites": 1}}, "states_in_hse06": [{"charge": "+1", "sites_where_it_is_the_lowest_of_the_charges_tried_somewhere_in_the_gap": 6, "sites_by_unpaired_electrons": {"0": 6}, "bonds_of_the_added_H": {"Si": {"mean_number": 1.0, "mean_length_angstrom": 1.49}, "Zr": {"mean_number": 0.7, "mean_length_angstrom": 2.25}}, "formation_energy_in_hse06_ev": {"mean": 0.96, "standard_deviation": 0.44, "sites": 6}, "formation_energy_in_r2scan_ev": {"mean": 1.91, "standard_deviation": 0.47, "sites": 6}}, {"charge": "0", "sites_by_where_its_carriers_lie": {"some trapped elsewhere in the film": 3, "on or beside the defect": 3}, "sites_where_it_is_the_lowest_of_the_charges_tried_somewhere_in_the_gap": 2, "sites_by_unpaired_electrons": {"1": 6}, "sites_by_element_with_most_spin": {"Zr": 6}, "the_guests_spin_and_bonds_are_of": "the 3 of these sites with no carrier elsewhere", "spin_on_the_added_H_where_the_state_has_unpaired_electrons": {"mean": 0.09, "standard_deviation": 0.08, "sites": 3}, "bonds_of_the_added_H": {"Si": {"mean_number": 1.0, "mean_length_angstrom": 1.5}, "Zr": {"mean_number": 1.0, "mean_length_angstrom": 2.33}}, "formation_energy_in_hse06_ev": {"mean": 5.67, "standard_deviation": 0.51, "sites": 6}, "formation_energy_in_r2scan_ev": {"mean": 5.78, "standard_deviation": 0.51, "sites": 6}}, {"charge": "−1", "sites_by_where_its_carriers_lie": {"on or beside the defect": 3, "some trapped elsewhere in the film": 3}, "sites_where_it_is_the_lowest_of_the_charges_tried_somewhere_in_the_gap": 6, "sites_by_unpaired_electrons": {"0": 6}, "the_guests_spin_and_bonds_are_of": "the 3 of these sites with no carrier elsewhere", "bonds_of_the_added_H": {"Zr": {"mean_number": 1.0, "mean_length_angstrom": 1.96}, "Si": {"mean_number": 0.7, "mean_length_angstrom": 1.62}}, "formation_energy_in_hse06_ev": {"mean": 10.21, "standard_deviation": 0.28, "sites": 6}, "formation_energy_in_r2scan_ev": {"mean": 9.6, "standard_deviation": 0.23, "sites": 6}}], "film": {"cells": 6, "atoms_in_a_cell": {"O": 72, "Si": 18, "Zr": 18}, "atoms_of_all_its_cells_by_number_of_bonds_in_r2scan": {"O": {"2": 202, "3": 216, "4": 14}, "Si": {"4": 105, "5": 3}, "Zr": {"5": 14, "6": 57, "7": 35, "8": 2}}, "density_in_r2scan_rvv10_g_per_cm3": 3.78, "static_dielectric_constant_in_r2scan": 10.42, "electronic_dielectric_constant_in_r2scan": 3.32, "gap_in_hse06_ev": 5.57, "gap_in_r2scan_ev": 4.33, "cells_found_to_trap_one_hole_stably_with_nothing_added_in_hse06": "6 of 6", "level_of_that_hole_above_valence_edge_in_hse06_ev": {"mean": 0.85, "standard_deviation": 0.1, "sites": 6}, "cells_found_to_trap_one_electron_stably_with_nothing_added_in_hse06": "6 of 6", "level_of_that_electron_above_valence_edge_in_hse06_ev": {"mean": 5.01, "standard_deviation": 0.16, "sites": 6}}, "run_times": ["a batch of r²SCAN relaxations in our DFT code, 88 runs (108 atoms): 12 to 745 s each on 16 vCPUs (AMD EPYC).", "a batch of HSE06 relaxations in our DFT code, 33 runs (2 to 108 atoms): 13 to 1,328 s each on 16 vCPUs (AMD EPYC, Intel Xeon).", "a batch of HSE06 single points in our DFT code, 5 runs (108 atoms): 64 to 144 s each on 16 vCPUs (AMD EPYC)."]}